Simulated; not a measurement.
{"formula": "MnRhBi3", "space_group": "Cmmm", "property": "altermagnetism and spin splitting", "method": {"name": "r²SCAN+rVV10", "program": "dft", "known_error": "Its classing of a given order agreed with a second analysis for all 137 antiferromagnets in our tests, so it is as sure as the calculated order and structure."}, "notes": ["These values belong to the calculated collinear order, which may well not be the real one, and another order would have others.", "The values leave out spin–orbit coupling.", "The remaining notes are on the crystal's structure and ground state.", "r²SCAN+rVV10 can give a metal moments that are too large, or that the real one lacks, and can choose the wrong order."], "caution": "The crystal's structure or ground state is in some doubt; see the notes after the results.", "values": {"is_altermagnet": false, "largest_spin_moment_within_a_sphere_μB": 4.2}, "structure": {"cell": {"a": 8.858, "b": 13.754, "c": 4.106}, "sites": [["Mn", "2a", 0, 0, 0], ["Mn", "2c", 0.5, 0, 0.5], ["Rh", "4g", 0.301, 0, 0], ["Bi", "4i", 0, 0.3411, 0], ["Bi", "8q", 0.1917, 0.122, 0.5]], "relaxed_in": "r²SCAN+rVV10", "starting_structure": "a calculated one from the Open Quantum Materials Database"}, "ground_state": {"method": "r²SCAN+rVV10", "program": "dft", "energy_above_hull_meV_per_atom": 22, "magnetic_order": "antiferromagnetic"}, "notes_on_the_results": {"notes": ["In the calculated order, spins are opposed in all of the Mn1–Mn1 pairs at 4.11 Å and in all of the Mn2–Mn2 pairs at 4.11 Å. An element's sites are numbered as they come in the structure. The real crystal's pattern can be another.", "It isn't an altermagnet, since a translation takes one spin's atoms to the other's, which makes the two spins' bands the same at every k-point. None of the orders that were searched is one.", "The remaining notes are on the crystal's structure and ground state.", "In its magnetic order, a distortion shifts atoms by up to 0.03 Å, which is averaged out in the structure that is given."]}}